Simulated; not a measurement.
{"formula": "Cs4ZnO3", "space_group": "P2_1/c", "property": "effective masses", "method": {"name": "r²SCAN+rVV10 without spin–orbit coupling or phonons, as the bare bands' conductivity masses, averaged over each edge's carriers at 300 K", "program": "The DFT code and BoltzTraP2 26.3.1", "known_error": "We have no test on bands as narrow as its holes', whose masses depend strongly on the functional, and whose real carriers often hop as small polarons, while in our tests the electrons' masses of 12 semiconductors were 8% off HSE06's."}, "notes": ["A carrier's mass is the harmonic mean over directions.", "The distance to the next band is the least at one k-point, among the states within 0.1 eV of the edge.", "A density-of-states mass gives the effective density of states at 300 K, and can lie under the conductivity mass where a band isn't parabolic.", "Coordinates of k are in the reciprocal axes of the conventional cell.", "The remaining notes are on the crystal's structure and ground state.", "The gap of an oxide of Zn, Cd, In or tetravalent Sn in r²SCAN+rVV10 is often half the real one."], "caution": "Some of these results are doubtful; see the notes after them.", "values": {"electron_mass_mₑ": 0.41, "electron_masses_by_direction_mₑ": {"along [10−1]": 0.37, "along [101]": 0.43, "along b": 0.44}, "electron_density_of_states_mass_mₑ": 0.4, "effective_density_of_conduction_states_at_300_K_per_cm3": 6.3e+18, "conduction_bottom_at": "Γ", "distance_to_the_next_conduction_band_eV": 0.34, "hole_mass_mₑ": 17, "hole_masses_by_direction_mₑ": {"at 4° from a": 10, "along b": 23, "at 4° from the normal to the ab plane": 29}, "hole_density_of_states_mass_mₑ": 15, "effective_density_of_valence_states_at_300_K_per_cm3": 1.4e+21, "valence_top_at": "near k = (0.5, 0, −0.17)", "distance_to_the_next_valence_band_eV": 0.0}, "structure": {"cell": {"a": 7.057, "b": 18.32, "c": 6.971, "beta": 114.91}, "sites": [["Cs", "4e", 0.153, 0.0756, 0.1557], ["Cs", "4e", 0.2067, 0.6976, 0.1745], ["Cs", "4e", 0.2979, 0.5008, 0.2047], ["Cs", "4e", 0.3258, 0.196, 0.7881], ["Zn", "4e", 0.2857, 0.6163, 0.7865], ["O", "4e", 0.035, 0.5933, 0.8096], ["O", "4e", 0.3086, 0.6004, 0.5286], ["O", "4e", 0.4905, 0.161, 0.4825]], "relaxed_in": "r²SCAN+rVV10", "starting_structure": "a calculated one from the Materials Project"}, "ground_state": {"method": "r²SCAN+rVV10", "program": "dft", "energy_above_hull_meV_per_atom": 0, "magnetic_order": "none"}, "notes_on_the_results": {"notes": ["A check of the slopes at some points suggests that the interpolation makes the holes about 8% too heavy."]}, "run_times": {"this_property": ["r²SCAN+rVV10 single point with band energies, 7 runs (32 atoms, 12 k-points): from 10 s (bands at 1 k-point) to 87 s (bands at 320 k-points) on 16 vCPUs (AMD EPYC), summing to 5.9 min.", "BoltzTraP2, band interpolation and Boltzmann transport (32 atoms, 14 bands, 400 irreducible k-points): 13 s on 4 vCPUs (AMD EPYC).", "Together these used 95 vCPU-minutes."]}}